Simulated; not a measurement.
{"formula": "Ca2Mg3Ag2", "space_group": "C2/m", "property": "optical response and colour of a metal", "method": {"name": "r²SCAN", "program": "dft", "known_error": "In our tests on 21 metals, its reflectance near 633 nm missed the measured one by 4 percentage points in the median, but by 19 to 28 in copper, TiN and AuAl₂, and in an earlier test by 38 in VN."}, "notes": ["The spectrum is that of independent particles, without local fields or spin–orbit coupling. The free electrons' damping isn't calculated, but taken as 0.1 eV. The transitions between bands are smeared by 0.1 eV, and their lifetimes, which would smooth peaks and dips, are left out.", "A reflectance is a flat surface's at normal incidence, and the colour is that of its mirror reflection in daylight. They and ε are means over polarisations. The film is free-standing and has that mean ε, and the sunlight is AM1.5G. The sphere is far smaller than the wavelength, and a value for a range is a mean over photon energy.", "r²SCAN puts the filled d bands of Ag too high, so any transitions from them begin too low, in a true metal by some tenths of an eV.", "The lowest plasmon is taken as the first energy at which ε₁ rises through zero with an ε₂ under 2, or under 5 if that zero is sharp. The strongest peak of energy loss can lie far higher. Over 8 eV ε₁ often grazes zero, so the plasmon can be many eV wide, and another zero could have counted. Its energy hasn't been tested against measurement."], "structure": {"cell": {"a": 10.815, "b": 4.512, "c": 7.769, "beta": 114}, "sites": [["Ca", "4i", 0.3587, 0, 0.2182], ["Mg", "2a", 0, 0, 0], ["Mg", "4i", 0.1358, 0, 0.4391], ["Ag", "4i", 0.3589, 0, 0.7967]], "relaxed_in": "r²SCAN", "starting_structure": "a calculated one from the Alexandria database"}, "values": {"unscreened_plasma_energy_of_free_electrons_eV": 5.08, "least_unscreened_plasma_energy_over_polarisations_eV": 4.26, "polarisation_of_plasmon_and_onset": "in the direction in which the crystal conducts best", "lowest_plasmon_eV": 9.02, "interband_onset_eV": null, "reflectance_percent": {"450 nm": 73, "550 nm": 77, "633 nm": 76, "650 nm": 77}, "permittivity_at_633_nm": {"ε1": -14, "ε2": 10}, "interband_ε2": {"0.5 eV": 100, "0.75 eV": 63, "1 eV": 32, "1.25 eV": 18, "1.5 eV": 13, "2 eV": 9.4, "3 eV": 3.5, "5 eV": 2.5}, "plasmonic_quality_−ε1/ε2_at_633_nm": 1.4, "colour_CIELAB": {"L*": 90, "a*": 0, "b*": 2, "C*": 2}, "sunlight_absorbed_by_an_opaque_piece_percent": 21, "daylight_through_a_10_nm_film_percent": 39, "width_of_hyperbolic_range_eV": 0.0, "absorption_of_a_small_sphere_in_water_um2_per_um3": {"400 to 700 nm": 25, "700 to 1350 nm": 3.4}, "mean_interband_ε2_from_800_to_2500_nm": 41}, "ground_state": {"method": "r²SCAN", "program": "dft", "energy_above_hull_meV_per_atom": 3, "magnetic_order": "none"}, "notes_on_the_results": {"notes": ["The free electrons' plasma energy is 5.08 eV (5.9 along b, 5.0 at 56° from c and 4.3 at 32° from a). The plasmon is given for light polarised in the direction in which the crystal conducts best. With the transitions between bands, the lowest plasmon lies at 9.02 eV, where that polarisation's ε₁ rises through zero and ε₂, with the free electrons' part, is 0.61.", "Up to 8 eV, the mean ε₂ of the transitions between bands has a local peak of 3.0 at 5.6 eV. For light polarised in the direction in which the crystal conducts best, the ε₂ of the transitions between bands is already over 1 at 0.3 eV, the lowest energy that is looked at, so no onset is given. A clear window, in which it stays under 1 just above the plasmon, is looked for only where the plasmon lies under 5 eV.", "At 633 nm, depending on the polarisation, the reflectance runs from 74 to 81%, a contrast of 7 points.", "Between 0.5 and 5 eV, a small sphere of it in water absorbs with its most prominent peak at 3.60 eV, where its cross-section for each volume is 189 μm² per μm³ and ε is −3.7 + 1.7i for the polarisation that absorbs most. The sphere's plasmon needs ε₁ near −3.5 and a small ε₂."]}, "run_times": {"this_property": ["r²SCAN single point with independent-particle optics (7 atoms, 400 k-points, 59 empty bands, k·p interpolation between the k-points): 26 min on 4 vCPUs (AMD EPYC)."]}}